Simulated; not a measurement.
{"material": "amorphous SiO₂/largely crystalline HfO₂ with an oxide layer of U", "family": "dipole layers between amorphous silica and largely crystalline hafnia", "design": {"dopant": "U", "codopant": null, "share": 50}, "added_cations_1e14_per_cm2": {"U": 7.26}, "method": "Learned potentials made this structure. NEP89 quenched the two films, and PET-MAD relaxed them, and then, with every mass set to 25 u, melted the middle of the stack at 5000 K, held it at 3200 K for 4.5 ps, cooled it to 1400 K in 9 ps and then to 100 K, and relaxed it. r²SCAN at 500 eV (PAW, Γ point, dipole correction) then relaxed it for up to 12 steps, towards 0.12 eV/Å. Atoms tagged 0 stayed where the potentials put them, and those tagged 2 moved as one body. The undoped stacks' and crystalline oxides' values were calculated beforehand in the DFT code, with the same PAW files. A threshold shift is the vacuum step of a blank, which is the same stack with a layer of HfO₂, less this stack's.", "check_against_measurements": "This method missed its check: for six elements, differences between mean shifts were 0.32 V off, where 0.25 was allowed and predicting no change gives 0.44. That supports a large change's direction, and not its size. The other quantities are unchecked. No measured shift was compared for U.", "limits": "There is no silicon channel, gate metal or fixed charge, and the layer was put at the interface by hand. The potentials have no explicit long-range electrostatics. PET-MAD's energies favour large dipoles more than r²SCAN's do, so it probably exaggerates differences between layers. The slab's free faces can set its gap. The melt's height is fixed by an assumed volume for each oxide, which the added thickness mostly repeats.", "note": "This is one small glass. Its step scatters from glass to glass by 0.6 to 1.2 V, depending on the layer, so only the mean of many is a prediction. A state's shares are as the DFT code divides it among the atoms, and another division would give other shares.", "zero_of_the_shifts": "The blank only adds HfO₂ to HfO₂, which should shift nothing, yet its vacuum step lies 0.26 ± 0.05 V from that of the stack with no layer, for an unknown cause. So the zero of these shifts is unsure by about that much, and those from the blank were mostly more negative than the measured ones.", "threshold_shift_of_all_cells_V": {"mean": -0.264, "standard_error": 0.067, "cells": 119, "mean_from_the_stack_with_no_layer": -0.005}, "r2SCAN": {"vacuum_step_hafnia_less_silica_eV": -1.205, "slab_gap_eV": 1.636, "highest_filled_state_shares": {"O": 0.71, "Si": 0.0, "Hf": 0.02, "U": 0.27}, "lowest_empty_state_shares": {"O": 0.12, "Si": 0.0, "Hf": 0.01, "U": 0.88}, "threshold_shift_V": -0.413, "largest_force_left_eV_per_angstrom": 0.11, "dopants": {"U": {"effective_coordination_number": 4.67, "oxygen_bond_angstrom": 2.021, "share_of_its_oxygens_on_Si": 0.27, "share_of_its_oxygens_on_Hf": 0.39}}, "Si_O_Si_bridges": 43, "oxygens_on_one_Si": 10, "O_O_bonds": 0}, "structure_from_the_learned_potentials": {"cell_angstrom": [10.5, 10.5, 31.0], "elements": "O O O O O O Si Si O Si Si O Si Si O O O Si O O O O O Si O Si O O O O O O Si O O Si Si Si O Si O O O O Si O O O Si O O Si Si Si O Si O O O Si O Si O O O Si O O O Si O O O Hf O Hf O O Hf O O O O O Hf Hf O O O O O O Hf O Hf O O O O Hf O O O O O O Hf Hf Hf Hf O O Hf O O O Hf Hf O O O Hf O O O Hf Hf Hf O Hf O O O Hf Hf O O Hf O O O O O Hf U O U O U O U O O O O O O O O O U O O O U O O O O O O O O U O U", "tags": "01001011010111000000111110000110010111011001010100001110001000111111111121122112221212221211211211112221111212112222212221212222212112111211211111111111111111111111111111111111", "positions_angstrom": [[6.141, 8.973, 7.604], [10.451, 2.846, 11.771], [9.391, 1.949, 9.363], [10.166, 5.298, 6.557], [0.896, 7.855, 10.239], [6.963, 2.756, 8.716], [8.336, 3.197, 9.481], [2.27, 0.114, 13.151], [1.742, 6.793, 5.785], [4.822, 8.784, 10.702], [8.683, 5.002, 7.164], [8.896, 0.698, 11.431], [8.99, 2.241, 12.017], [0.814, 5.778, 13.428], [5.403, 3.307, 6.758], [3.148, 7.397, 7.962], [1.824, 9.548, 8.287], [3.17, 6.574, 6.558], [3.683, 3.306, 8.736], [4.172, 9.455, 9.353], [5.701, 10.068, 11.174], [0.494, 8.251, 16.742], [5.688, 9.242, 14.14], [3.826, 3.306, 10.396], [5.356, 7.371, 10.172], [0.199, 6.823, 6.308], [8.494, 9.266, 6.88], [4.538, 7.1, 5.829], [6.724, 8.22, 5.308], [4.857, 2.127, 10.882], [2.44, 2.999, 11.143], [7.877, 6.436, 6.942], [0.592, 8.653, 8.874], [4.347, 4.787, 10.869], [10.077, 9.801, 9.357], [9.04, 0.43, 9.829], [0.99, 8.252, 11.817], [4.848, 7.965, 13.584], [7.638, 0.006, 9.118], [8.721, 8.505, 13.324], [6.122, 6.825, 16.828], [3.407, 5.007, 6.809], [8.854, 4.558, 8.737], [10.166, 8.641, 12.657], [5.357, 8.448, 6.247], [1.564, 1.576, 13.267], [4.016, 9.436, 6.589], [4.948, 10.299, 16.888], [8.147, 7.855, 6.098], [7.968, 3.675, 6.478], [6.979, 1.038, 6.77], [7.304, 10.127, 7.591], [5.09, 0.896, 11.895], [5.484, 5.763, 10.205], [6.202, 1.185, 13.052], [4.506, 4.257, 7.725], [0.11, 7.644, 7.71], [5.345, 5.358, 8.638], [8.139, 9.974, 13.622], [3.329, 9.028, 8.037], [9.567, 7.525, 5.33], [6.842, 2.643, 7.106], [8.065, 3.236, 11.081], [5.057, 2.548, 19.746], [4.159, 8.312, 12.146], [6.7, 10.494, 14.088], [6.878, 5.528, 10.98], [3.727, 7.67, 14.77], [10.472, 2.585, 18.437], [1.415, 2.948, 12.402], [1.801, 9.662, 11.903], [3.784, 0.536, 12.754], [10.338, 3.573, 25.69], [6.905, 9.146, 20.113], [10.34, 5.25, 22.024], [10.337, 10.264, 24.164], [5.087, 9.145, 23.877], [6.868, 5.268, 21.988], [5.091, 6.633, 21.557], [5.086, 6.423, 23.678], [5.088, 3.894, 23.868], [6.835, 3.574, 25.687], [6.712, 2.521, 21.759], [8.587, 9.149, 23.872], [5.057, 1.239, 21.511], [6.837, 5.012, 24.158], [10.339, 6.38, 25.63], [10.335, 1.13, 25.641], [8.449, 2.681, 19.984], [1.586, 9.144, 23.873], [1.944, 2.436, 19.86], [3.283, 5.293, 22.017], [1.586, 7.671, 25.262], [3.371, 0.04, 22.05], [3.32, 3.946, 20.345], [8.588, 3.898, 23.876], [1.139, 6.399, 14.907], [10.202, 10.328, 18.462], [7.791, 5.013, 14.812], [1.498, 1.122, 18.284], [5.095, 1.172, 23.68], [8.587, 6.426, 23.675], [3.334, 8.82, 25.692], [6.712, 10.488, 21.99], [1.39, 7.848, 19.776], [8.452, 2.778, 16.374], [6.895, 3.994, 20.281], [1.587, 2.424, 25.266], [8.657, 6.591, 21.522], [5.086, 7.673, 25.264], [5.084, 7.677, 19.595], [0.398, 1.123, 16.468], [10.339, 5.01, 24.158], [3.338, 6.377, 25.634], [1.591, 6.421, 23.676], [10.335, 8.821, 25.689], [3.337, 10.258, 24.164], [10.281, 9.263, 20.38], [6.836, 6.38, 25.633], [6.837, 8.822, 25.69], [8.588, 1.178, 23.681], [1.732, 1.304, 21.614], [1.589, 3.891, 23.872], [8.745, 7.944, 19.958], [3.338, 3.571, 25.689], [3.338, 5.01, 24.159], [8.586, 7.676, 25.26], [5.088, 2.426, 25.263], [3.34, 1.129, 25.633], [8.484, 1.414, 21.585], [1.583, 1.171, 23.683], [10.391, 7.772, 21.837], [7.827, 7.681, 12.239], [6.837, 10.264, 24.165], [10.274, 3.777, 20.113], [10.407, 10.496, 22.024], [1.53, 5.013, 20.104], [8.587, 2.426, 25.267], [5.032, 10.344, 19.815], [8.847, 6.279, 17.422], [6.841, 1.131, 25.641], [6.523, 4.518, 18.307], [2.597, 9.677, 17.862], [1.494, 6.511, 21.517], [3.245, 8.756, 19.49], [7.167, 8.844, 18.17], [4.997, 5.705, 17.744], [3.294, 7.152, 17.56], [2.117, 8.059, 15.881], [5.531, 3.196, 16.159], [8.516, 7.941, 16.894], [6.821, 0.912, 15.413], [3.636, 4.488, 18.236], [6.282, 3.925, 13.217], [1.563, 6.884, 12.464], [2.052, 9.745, 14.512], [5.712, 6.614, 13.513], [8.637, 9.713, 16.27], [6.798, 7.755, 21.596], [10.4, 2.473, 21.609], [5.193, 1.371, 17.788], [3.433, 2.572, 21.844], [1.658, 10.426, 20.068], [7.144, 1.188, 18.189], [7.566, 5.746, 12.97], [1.535, 4.312, 13.272], [8.608, 7.587, 14.658], [8.558, 2.438, 13.558], [5.044, 5.159, 20.218], [8.506, 10.415, 20.286], [9.742, 5.606, 12.952], [3.321, 7.767, 21.387], [8.674, 5.137, 20.103], [9.129, 1.194, 17.3], [3.26, 1.784, 17.558], [6.974, 3.02, 14.82]]}, "structure_after_r2SCAN": {"cell_angstrom": [10.5, 10.5, 31.0], "elements": "O O O O O O Si Si O Si Si O Si Si O O O Si O O O O O Si O Si O O O O O O Si O O Si Si Si O Si O O O O Si O O O Si O O Si Si Si O Si O O O Si O Si O O O Si O O O Si O O O Hf O Hf O O Hf O O O O O Hf Hf O O O O O O Hf O Hf O O O O Hf O O O O O O Hf Hf Hf Hf O O Hf O O O Hf Hf O O O Hf O O O Hf Hf Hf O Hf O O O Hf Hf O O Hf O O O O O Hf U O U O U O U O O O O O O O O O U O O O U O O O O O O O O U O U", "tags": "01001011010111000000111110000110010111011001010100001110001000111111111121122112221212221211211211112221111212112222212221212222212112111211211111111111111111111111111111111111", "positions_angstrom": [[6.141, 8.973, 7.604], [10.533, 2.774, 11.741], [9.391, 1.949, 9.363], [10.166, 5.298, 6.557], [0.888, 7.85, 10.243], [6.963, 2.756, 8.716], [8.342, 3.199, 9.473], [2.366, 0.088, 13.115], [1.742, 6.793, 5.785], [4.843, 8.771, 10.68], [8.683, 5.002, 7.164], [8.909, 0.671, 11.417], [9.059, 2.207, 11.985], [0.922, 5.728, 13.322], [5.403, 3.307, 6.758], [3.148, 7.397, 7.962], [1.824, 9.548, 8.287], [3.17, 6.574, 6.558], [3.683, 3.306, 8.736], [4.172, 9.455, 9.353], [5.757, 10.034, 11.139], [0.451, 8.078, 16.514], [5.694, 9.204, 14.08], [3.891, 3.278, 10.379], [5.383, 7.358, 10.171], [0.199, 6.823, 6.308], [8.494, 9.266, 6.88], [4.538, 7.1, 5.829], [6.724, 8.22, 5.308], [4.955, 2.114, 10.829], [2.519, 2.907, 11.12], [7.877, 6.436, 6.942], [0.592, 8.653, 8.874], [4.403, 4.756, 10.881], [10.077, 9.801, 9.357], [9.041, 0.424, 9.812], [1.045, 8.262, 11.807], [4.895, 7.906, 13.526], [7.638, 0.006, 9.118], [8.77, 8.505, 13.266], [6.192, 6.211, 16.621], [3.407, 5.007, 6.809], [8.854, 4.558, 8.737], [10.269, 8.658, 12.725], [5.357, 8.448, 6.247], [1.646, 1.538, 13.279], [4.016, 9.436, 6.589], [4.942, 9.911, 16.723], [8.147, 7.855, 6.098], [7.968, 3.675, 6.478], [6.979, 1.038, 6.77], [7.304, 10.127, 7.591], [5.17, 0.879, 11.838], [5.504, 5.753, 10.188], [6.281, 1.158, 13.003], [4.506, 4.257, 7.725], [0.11, 7.644, 7.71], [5.345, 5.358, 8.638], [8.158, 9.942, 13.645], [3.329, 9.028, 8.037], [9.567, 7.525, 5.33], [6.842, 2.643, 7.106], [8.142, 3.245, 11.09], [5.014, 2.144, 19.532], [4.168, 8.299, 12.12], [6.699, 10.453, 14.069], [6.954, 5.512, 10.861], [3.803, 7.493, 14.694], [10.53, 2.304, 18.165], [1.496, 2.878, 12.368], [1.858, 9.67, 11.858], [3.862, 0.537, 12.7], [10.317, 3.108, 25.388], [6.856, 8.744, 19.87], [10.301, 4.795, 21.7], [10.315, 9.798, 23.862], [5.065, 8.68, 23.575], [6.809, 4.811, 21.681], [5.083, 6.183, 21.272], [5.065, 5.958, 23.376], [5.066, 3.428, 23.566], [6.813, 3.109, 25.385], [6.734, 2.052, 21.47], [8.565, 8.683, 23.57], [5.029, 0.799, 21.244], [6.815, 4.547, 23.856], [10.318, 5.914, 25.328], [10.313, 0.665, 25.339], [8.474, 2.242, 19.676], [1.564, 8.678, 23.571], [2.018, 1.968, 19.564], [3.308, 4.842, 21.714], [1.564, 7.206, 24.959], [3.361, -0.424, 21.742], [3.33, 3.498, 20.08], [8.566, 3.433, 23.573], [1.219, 6.261, 14.84], [10.237, 10.082, 18.272], [7.959, 4.965, 14.625], [1.531, 0.762, 17.977], [5.073, 0.707, 23.378], [8.565, 5.96, 23.373], [3.312, 8.354, 25.39], [6.661, 10.017, 21.684], [1.386, 7.434, 19.492], [8.389, 2.638, 16.281], [6.859, 3.509, 20.004], [1.565, 1.959, 24.964], [8.625, 6.168, 21.206], [5.064, 7.207, 24.962], [5.075, 7.364, 19.44], [0.29, 0.861, 16.214], [10.317, 4.545, 23.856], [3.316, 5.912, 25.331], [1.57, 5.955, 23.373], [10.313, 8.355, 25.386], [3.315, 9.792, 23.861], [10.285, 8.847, 20.071], [6.814, 5.915, 25.33], [6.816, 8.356, 25.388], [8.566, 0.713, 23.378], [1.73, 0.857, 21.324], [1.567, 3.426, 23.569], [8.744, 7.532, 19.56], [3.316, 3.106, 25.386], [3.316, 4.544, 23.856], [8.564, 7.21, 24.958], [5.067, 1.961, 24.96], [3.318, 0.664, 25.331], [8.513, 0.974, 21.291], [1.561, 0.706, 23.381], [10.348, 7.326, 21.509], [7.972, 7.704, 12.084], [6.815, 9.798, 23.863], [10.238, 3.429, 19.88], [10.407, 10.053, 21.715], [1.536, 4.575, 19.83], [8.566, 1.96, 24.965], [4.999, 9.977, 19.511], [8.995, 5.971, 17.097], [6.82, 0.666, 25.338], [6.467, 3.822, 18.012], [2.535, 9.365, 17.519], [1.486, 6.084, 21.224], [3.256, 8.336, 19.21], [6.998, 8.397, 17.899], [4.984, 5.098, 17.372], [3.271, 6.968, 17.492], [2.143, 7.931, 15.757], [5.366, 3.411, 15.723], [8.518, 7.654, 16.804], [6.694, 0.872, 15.408], [3.568, 4.021, 17.911], [6.404, 3.947, 13.078], [1.667, 6.908, 12.449], [2.217, 9.675, 14.457], [5.858, 6.629, 13.382], [8.558, 9.496, 16.258], [6.826, 7.301, 21.305], [10.409, 2.032, 21.295], [5.224, 1.022, 17.515], [3.401, 2.139, 21.604], [1.689, 9.983, 19.769], [7.114, 0.785, 18.044], [7.7, 5.757, 12.808], [1.641, 4.271, 13.183], [8.577, 7.482, 14.511], [8.647, 2.354, 13.54], [5.032, 4.784, 19.829], [8.49, 9.964, 20.019], [9.873, 5.613, 12.813], [3.273, 7.297, 21.116], [8.606, 4.722, 19.793], [9.092, 0.967, 17.153], [3.32, 1.395, 17.205], [7.04, 3.049, 14.698]]}, "run_times": ["melt and quench of 2 cells with the learned potential PET-MAD, 64 runs (176 atoms): 2,322 to 5,152 s each on 4 vCPUs (AMD EPYC, Intel Xeon).", "r²SCAN relaxation, 127 runs (176 atoms): 468 to 9,899 s each on 16 vCPUs (AMD EPYC, Intel Xeon).", "HSE06 single point, 4 runs (176 atoms): 691 to 1,403 s each on 16 vCPUs (AMD EPYC, Intel Xeon)."]}